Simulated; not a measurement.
{"formula": "SrIn2USe4", "space_group": "P2/m", "property": "refractive index and optical absorption", "method": {"name": "r²SCAN+rVV10 by independent particles, moved to HSE06's gap, without excitons, local fields, phonons or spin–orbit coupling", "program": "dft", "known_error": "We have no test on magnets, and in our tests on 54 other crystals with direct gaps over 1.2 eV, it missed the refractive index measured below the gap by 3% on average."}, "notes": ["Spin–orbit coupling, which is left out, splits a partly filled f shell, and may change the gap and this spectrum markedly.", "The onsets share the error of HSE06's gap. We have no test on such magnets, and in our tests on four magnetic dioxides of actinides HSE06 missed the measured gap by 0.3 eV on average.", "The remaining notes are on the crystal's structure and ground state.", "A partly filled 5f shell has several states in r²SCAN, and a calculation can end in one that is up to 0.1 eV per atom above the lowest, with another gap and another ranking of the magnetic orders.", "The ground state's moments on uranium are the spins alone, without the orbital moments that spin–orbit coupling brings. The real moments on uranium, and their order, may be quite different, or they may vanish.", "r²SCAN puts the filled 5f levels of uranium too high and the empty ones too low, so the real gap may be much wider than r²SCAN's.", "With spin–orbit coupling a gap in r²SCAN+rVV10 is usually too narrow, so it needn't be nearer the real one than the gap without.", "r²SCAN+rVV10 can choose the wrong magnetic order, or give one to a crystal that really has none."], "caution": "Some of these results are doubtful; see the notes after them.", "structure": {"cell": {"a": 7.396, "b": 4.284, "c": 7.96, "beta": 107.95}, "sites": [["Sr", "1a", 0, 0, 0], ["In", "1f", 0, 0.5, 0.5], ["In", "1g", 0.5, 0, 0.5], ["U", "1e", 0.5, 0.5, 0], ["Se", "2m", 0.2815, 0, 0.7846], ["Se", "2n", 0.268, 0.5, 0.219]], "relaxed_in": "r²SCAN+rVV10", "starting_structure": "a calculated one from the Alexandria database"}, "values": {"refractive_index_at_long_wavelengths": 2.86, "electronic_permittivity": 8.15, "refractive_index_at_589_nm": 3.19, "refractive_index_at_589_nm_by_polarisation": {"nearly perpendicular to the bc plane": 2.91, "at 6° from c": 3.09, "along b": 3.56}, "birefringence_at_long_wavelengths": 0.277, "birefringence_at_589_nm": 0.65, "abbe_number": null, "onset_of_direct_absorption_at_1_per_μm_eV": 1.59, "onset_above_band_gap_eV": 0.65, "onset_of_direct_absorption_at_10_per_μm_eV": 2.17, "direct_absorption_at_589_nm_per_μm": 6.6, "efficiency_of_an_ideal_solar_cell_0.5_μm_thick_by_direct_absorption_percent": 15.5}, "ground_state": {"method": "r²SCAN+rVV10", "program": "dft", "energy_above_hull_meV_per_atom": 109, "magnetic_order": "antiferromagnetic"}, "notes_on_the_results": {"notes": ["Every transition is moved up by 0.73 eV, which makes the least direct gap 1.40 eV, as in HSE06. The band gap in HSE06 is 0.93 eV, and without phonons nothing is absorbed between the two.", "The transition across r²SCAN+rVV10's least direct gap is forbidden or nearly so: its Kane energy 2|p|²/m is under 0.01 eV. The first transition at that point whose mean Kane energy is 1 eV or more lies 0.99 eV higher.", "The polarisations' onsets lie close together: their spread, from where one reaches 1 per μm to where all do, is 0.05 eV.", "Up to 8 eV, the mean ε₂, smoothed by 0.1 eV, has peaks of 3.4 at 2.3 eV, 13 at 4.5 eV and 14 at 5.3 eV.", "Light of 589 nm lies above the direct gap, so the index there is the real part of a complex one, which we haven't tested and which can change fast with the wavelength. The mean index doesn't rise from 656 nm to 486, where it is 3.24 and 3.19, so it has no Abbe number.", "Sunlight (AM1.5G) offers 51.7 mA/cm² above the band gap of 0.93 eV, of which a film 500 nm thick on a mirror, with no reflection at its front, absorbs 27.0 by direct transitions. With only the radiative loss of a perfect absorber with that gap, a film's efficiency would be 15.5%. With so indirect a gap a real film also absorbs with a phonon's help, as silicon does, and could be far more efficient. That is as uncertain as the absorption near the edge.", "The shift exceeds the gap that it corrects, so the strength of the absorption near the edge is uncertain. Where that absorption is strong, the index is uncertain too, even at long wavelengths. In a magnet one shift for all transitions is crude, and those within an ion's own shell, which colour many such crystals, are missing. With uranium, spin–orbit coupling could lower the edge by anything from almost nothing to about 1.2 eV, and no value from this spectrum is corrected for that. If p, d or f levels of uranium form a band edge, spin–orbit coupling mixes them, which can brighten a weak or forbidden transition, though not one that parity forbids. r²SCAN+rVV10 misplaces the f levels of uranium, so the transitions from or to them are unreliable."]}, "run_times": {"this_property": ["HSE06 single point with band energies, 2 runs (16 atoms, 18 k-points, bands at 8 k-points, spin-polarised): 22 to 63 min each on 16 vCPUs (Intel Xeon).", "PBEsol+U single point, 2 runs (16 atoms, 6 k-points, spin-polarised): 17 s to 3.6 min each on 4 vCPUs (Intel Xeon).", "PBEsol+U search for the lowest filling of the orbitals (16 atoms, 6 k-points, spin-polarised, light settings): 8.8 min on 4 vCPUs (Intel Xeon).", "r²SCAN+rVV10 single point with independent-particle optics (16 atoms, 80 k-points, 119 empty bands, k·p interpolation between the k-points, spin-polarised): 24 min on 32 vCPUs (Intel Xeon).", "r²SCAN+rVV10 single point with independent-particle optics (16 atoms, 80 k-points, 1 k-point for the optics, 60 empty bands, spin-polarised): 12 min on 16 vCPUs (Intel Xeon).", "Together these used 39 vCPU-hours."]}}